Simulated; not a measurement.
{"formula": "LiCoO2", "space_group": "R-3m", "property": "the optical frequencies, with the atoms that move in each", "method": {"name": "lattice dynamics at Γ, starting from the crystal as relaxed in vdW-DF3-opt2", "program": "VASP 6.6.1", "run_in": "vdW-DF3-opt2", "as_run": ["VASP calculated the vibrations at Γ from displacements in vdW-DF3-opt2, for the relaxed crystal."], "in_general": "The harmonic frequencies at the zone centre of the primitive cell are calculated in the ground state's own method and magnetic order, for a metal or an insulator. They leave out the longitudinal shift, anharmonicity and the rest of the zone, so they can't show that a crystal is stable. Against 15 or more crystals' measurements, r²SCAN's and HSE06's highest frequency was typically 2 or 3% off, more if soft. Our DFT code gives the force constants, or VASP the forces on displaced atoms, from which our own scripts take them. The scripts impose the crystal's symmetry and the acoustic sum rule, and find the modes."}, "notes": ["VASP calculated the vibrations at Γ from displacements in vdW-DF3-opt2, for the relaxed crystal."], "structure": {"cell": {"a": 2.828, "c": 13.855}, "sites": [["Li", "3a", 0, 0, 0], ["Co", "3b", 0, 0, 0.5], ["O", "6c", 0, 0, 0.2397]], "relaxed_in": "vdW-DF3-opt2", "starting_structure": "a measured one from the Crystallography Open Database"}, "values": {"lowest_optical_vibration_at_Γ_in_cm⁻¹": 243, "highest_vibration_at_Γ_without_the_longitudinal_shift_in_cm⁻¹": 580}, "notes_on_the_results": {"notes": ["Optical vibrations at Γ in cm⁻¹, each with the element that has the largest share of its kinetic energy: 243 (×2, 93% Li), 393 (85% Li), 463 (×2, 100% O), 531 (×2, 66% O), 534 (52% O), 580 (100% O). In a polar crystal these are the transverse frequencies.", "Each element's frequency in cm⁻¹, if one of its atoms moved in every primitive cell, all in step, with the other atoms held, as a root mean square over sites and directions: Li 297, Co 322 and O 467. That leaves out the forces between an atom and its own copies, the nearest 2.8 Å away, so an atom that moved alone could be far faster. The root mean square of all the frequencies at Γ, with the three acoustic ones as zero, is 396 cm⁻¹."]}, "run_times": {"this_calculation": ["VASP, vdW-DF3-opt2 forces in one displaced cell for Γ phonons, 4 runs (4 atoms, 864 k-points): 52 to 63 s each on 16 vCPUs (AMD EPYC), summing to 3.9 min."]}}